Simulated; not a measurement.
{"formula": "Co5Al", "space_group": "Cmmm", "property": "relaxed structure and formation energy", "method": {"name": "r²SCAN", "program": "dft", "known_error": "On magnetic metals in our tests, it missed measured formation enthalpies by 0.08 eV per atom and volumes by 2% on average. Its competing phases and elements may have used one too. Put on one zero, their energies agreed within 0.13 meV per atom in nine of ten, but about one magnetic run in fifty ended in another state."}, "notes": ["A learned potential took the relaxation's first steps, and DFT finished it. No distortion of lower symmetry was looked for, except any that an order of spins or orbitals brings, so the crystal may be unstable against one.", "The hull is built from a list of measured and predicted phases of these elements, in the same method. Most of those were relaxed by a learned potential and then loosely by DFT, which in a few left the potential's cell as it was.", "In our tests the cohesive energies of 22 transition metals missed by 0.4 eV per atom on average, and a compound carries its elements' errors in proportion.", "The states at the Fermi level are averaged over about 0.1 eV.", "A label such as Co1 counts that element's sites, in the structure's order.", "The formation energy is relative to ferromagnetic fcc Co (lower in r²SCAN than its usual form) and fcc Al.", "Our list of phases has no other structure of this formula, so none was compared.", "r²SCAN puts the magnetic metals Cr, Fe and Co too low in energy beside many of their compounds, so one that has been made can seem unstable, most of all where that element is among its competing phases. In our tests, the formation energies of CoSb, Co₂P, Zr₂Co, HfCo₂, FeGe, FeSi and Cr₃Si lay about 0.1 to 0.2 eV per atom above measured ones, but those of Pt's alloys with Cr or Fe (CrPt₃, FePt, FePt₃ and Fe₃Pt) lay about as far below.", "r²SCAN can give a metal moments that are too large, or that the real one lacks, and can choose the wrong order."], "values": {"formation_energy_eV_per_atom": -0.106, "energy_above_hull_meV_per_atom": 73, "cohesive_energy_eV_per_atom": 4.64, "band_gap_eV": 0.0, "states_at_fermi_level_per_eV_per_atom": 0.6, "unenhanced_sommerfeld_coefficient_mJ_per_K2_per_mol_of_atoms": 1.41, "density_g_per_cm3": 7.92, "volume_Å3_per_atom": 11.25, "magnetic_order": "ferromagnetic", "kind_of_order_is_decided_in_this_method": true, "net_moment_μB_per_formula_unit": 8.23, "dimensions_of_bonding": 3, "is_polar": false, "nearest_neighbours_Å": {"Co–Co": 2.42, "Co–Al": 2.53}, "neighbours": {"Co1": "8 Co (4 at 2.53 and 4 at 2.55 Å) and 4 Al at 2.53 Å [cuboctahedron]", "Co2": "10 Co (2 at 2.44, 2 at 2.45 and 6 at 2.53 Å) and 2 Al at 2.54 Å [cuboctahedron]", "Co3": "10 Co at 2.42 to 2.55 Å and 2 Al at 2.54 Å [cuboctahedron]", "Al": "12 Co (4 at 2.53 and 8 at 2.54 Å) [cuboctahedron]"}, "shortest_distances_of_other_pairs_Å": {"Al–Al": 3.57}, "lowest_mixture_of_other_formulas": [{"formula": "Co", "share_of_atoms": 0.667}, {"formula": "CoAl", "space_group": "Pm-3m", "share_of_atoms": 0.333, "formation_energy_eV_per_atom": -0.537, "structure_is_from": "the Materials Project"}], "energy_above_that_mixture_meV_per_atom": 73}, "structure": {"cell": {"a": 3.573, "b": 10.508, "c": 3.594}, "sites": [["Co", "2a", 0, 0, 0], ["Co", "4i", 0, 0.3298, 0], ["Co", "4j", 0, 0.1721, 0.5], ["Al", "2c", 0.5, 0, 0.5]], "relaxed_in": "r²SCAN", "before_relaxation": {"source": "a calculated one from the Alexandria database", "space_group": "Cmmm", "cell": {"a": 3.557, "b": 10.627, "c": 3.564}, "sites": [["Co", "2a", 0, 0, 0], ["Co", "4i", 0, 0.3292, 0], ["Co", "4j", 0, 0.1728, 0.5], ["Al", "2c", 0.5, 0, 0.5]]}}, "run_times": {"relaxation_and_ground_state": ["The learned potential PET-OMat, first guess at the structure, which DFT may not use (6 atoms): 10 s on 4 vCPUs (AMD EPYC).", "r²SCAN single point, 11 runs (6 atoms): from 9 s (648 k-points, light settings) to 33 s (1,344 k-points, spin-polarised) on 4 vCPUs (AMD EPYC), summing to 3.3 min.", "r²SCAN single point, 21 runs (12 atoms, spin-polarised): from 7 s (324 k-points, light settings) to 32 s (378 k-points, light settings) on 16 vCPUs, summing to 4.5 min.", "r²SCAN relaxation, 5 runs (spin-polarised): from 14 s (6 atoms, 576 k-points, 7 steps) to 43 s (12 atoms, 672 k-points, 7 steps) on 16 vCPUs (AMD EPYC), summing to 2.2 min.", "r²SCAN single point (12 atoms, 324 k-points, spin-polarised, light settings): 2.2 min on 16 vCPUs (AMD EPYC).", "r²SCAN single point with band energies (6 atoms, 1,344 k-points, bands at 532 k-points, spin-polarised): 17 s on 16 vCPUs (AMD EPYC).", "Together these used 2.7 vCPU-hours."]}}